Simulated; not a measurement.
{"formula": "Na4VO4(OH)", "space_group": "Pnma", "property": "lattice thermal conductivity", "of": {"temperature_K": 300}, "method": {"name": "the phonons' Boltzmann equation with three-phonon, four-phonon and isotope scattering, and wave-like tunnelling between branches, on forces from r²SCAN", "program": "The DFT code, phono3py 4.13 and FourPhonon 1.3, with our own scripts for the force constants", "known_error": "In our tests near 300 K, some in PBEsol, crystals that were too anharmonic for this method or had imaginary modes came out at 0.3 to 4 times the measured value."}, "notes": ["The crystal is taken as perfectly ordered, and any mixing of its elements on one kind of site, as in a solid solution, would usually lower the conductivity, and greatly if their masses differ widely.", "An element's sites are numbered in the order in which the structure lists them.", "Wavevectors q are in the reciprocal axes of the conventional cell.", "The remaining notes are on the crystal's structure and ground state.", "In a chromate or an alkali metal's vanadate, the gap in r²SCAN can be too wide, as four were by 15 to 23% in our tests."], "caution": "Some of these results are doubtful; see the notes after them.", "structure": {"cell": {"a": 8.913, "b": 7.411, "c": 8.258}, "sites": [["Na", "4a", 0, 0, 0], ["Na", "4c", 0.1271, 0.25, 0.2567], ["Na", "8d", 0.1277, 0.5138, 0.6527], ["V", "4c", 0.3624, 0.25, 0.8512], ["O", "4c", 0.0159, 0.25, 0.5207], ["O", "4c", 0.2052, 0.25, 0.9689], ["O", "4c", 0.3817, 0.25, 0.3447], ["O", "8d", 0.1291, 0.5601, 0.234], ["H", "4c", 0.3304, 0.25, 0.4474]], "relaxed_in": "r²SCAN", "starting_structure": "a calculated one from the Materials Project"}, "values": {"conductivity_W_per_m_K": null}, "ground_state": {"method": "r²SCAN", "program": "dft", "energy_above_hull_meV_per_atom": 0, "magnetic_order": "none"}, "notes_on_the_results": {"notes": ["The conductivity isn't settled, since the calculation gives its phonons a mean width of 19.6% of their frequencies, counting none as over 100%, which is too wide for the method, whose limit is 8%. That width may be the method's error, since the crystal has stiff bonds, with phonons up to 3776 cm⁻¹, and where such bonds swing, as in a molecular ion, this method can overstate four-phonon scattering. Without four-phonon scattering, whose calculated rates are unsure once they are so high, the mean width would be 7.0%. The fitted force constants give no imaginary phonon.", "The solution itself came to 1.01 W/(m K), as a mean over directions. That and the figures below may be far off, and count as no values. In our tests, crystals that were too anharmonic mostly came out at 0.4 to 0.9 times their measured conductivities, but CuI at 4 times. The force constants were fitted to the forces in 36 randomly displaced supercells, with Born charges found by perturbation theory with r²SCAN.", "By direction, the solution came to 0.91 W/(m K) along a, 0.96 along b and 1.16 along c.", "The heat capacity is 2.58 MJ/(m³ K). In displacements as large as classical thermal motion's, the cubic forces are 20% of the harmonic ones. The strongest bonds set that figure, which says little of a loosely held atom. Over all the modes, most of which carry little heat, the phonons' widths are on average 19.6% of their frequencies, and would be 7.0% without four-phonon scattering. Four-phonon collisions make 38% of the scattering of those that carry the heat.", "Half of the heat is carried by phonons below 53 cm⁻¹, and nine tenths below 287, in a spectrum that reaches 3776 and whose widest gap runs from 920 to 3774. Half is carried by free paths of over 1.9 nm, in modes that hold 0.51% of the heat capacity. Half is carried by phonons that are faster than 2.5 km/s, and half by those that live longer than 0.87 ps. These medians follow whichever modes still carry the heat, so more scattering can raise them.", "By frequency, in steps of 50 cm⁻¹ from zero, the shares of the heat are 47, 16, 10, 8, 5, 4, 2 and 3%, with 4% above 400. By branch, counted from the lowest at each wavevector, the first 6 carry 17, 26, 12, 2, 0 and 1%, and the other 126 together 42%.", "These are the 8 modes with the largest shares of the heat on this mesh of 125 wavevectors, each with its number of equivalent wavevectors, its frequency, speed and lifetime, and their joint share: branch 2 at q = (0, 0, 1/5), ×2, 25 cm⁻¹, 3.1 km/s, 8.0 ps, 6.8%; branch 2 at q = (0, 1/5, 0), ×2, 31 cm⁻¹, 3.4 km/s, 5.7 ps, 6.6%; branch 3 at q = (1/5, 0, 0), ×2, 39 cm⁻¹, 5.1 km/s, 2.3 ps, 4.6%; branch 2 at q = (1/5, 1/5, 0), ×4, 37 cm⁻¹, 3.0 km/s, 2.4 ps, 3.5%; branch 1 at q = (1/5, 1/5, 0), ×4, 37 cm⁻¹, 3.0 km/s, 2.1 ps, 3.0%; branch 1 at q = (1/5, 0, 1/5), ×4, 32 cm⁻¹, 2.7 km/s, 2.7 ps, 3.0%; branch 3 at q = (0, 1/5, 0), ×2, 53 cm⁻¹, 4.9 km/s, 1.1 ps, 2.8%; branch 2 at q = (1/5, 0, 1/5), ×4, 35 cm⁻¹, 3.0 km/s, 1.8 ps, 2.4%. The modes nearest Γ also stand for the longer waves that the mesh misses, so their shares, and those of the lowest frequencies, depend on the mesh. The four-phonon rates are sampled at random, so the lifetime and share of a mode that is scattered mostly that way can be far off.", "It would be 26% higher without four-phonon scattering, the same with one isotope of each element, and the same by relaxation times. Tunnelling between modes gives 75% of it, or 0.76 W/(m K), which is left out of the shares of the heat above. Our own correction for the longest sound waves, which phono3py's mesh samples poorly, gives 5% of the conductivity. In grains of 100 nm, whose walls scatter every phonon, it is 0.99 W/(m K), or 98% as much. That includes 0.76 W/(m K) of tunnelling, which was calculated again with the walls' scattering added to the modes' widths. Of the heat in those grains, tunnelling aside, half is carried below 57 cm⁻¹ and nine tenths below 294, and the lowest three branches carry 52%. With tunnelling, the conductivity within such a grain is 0.90 W/(m K) along a, 0.94 along b and 1.14 along c. Tunnelling isn't calculated again for the mean values without four-phonon scattering and with one isotope of each element, but is held at 0.76 W/(m K).", "By the fitted force constants, the lowest optical mode at Γ is 56 cm⁻¹, moving the atoms mostly along a, with 53% of its kinetic energy on O (28% on O2 and 17% on O1), 28% on V and 19% on Na (17% on Na3); and the lowest mode of the waves that double the cell, at q = (1/2, 0, 0), is 46 cm⁻¹, moving the atoms mostly along c, with 39% of its kinetic energy on Na (20% on Na3 and 12% on Na1), 37% on O (13% on O4 and 11% on O2) and 24% on V. A mode can be low because its atoms are heavy, so these shares needn't show which atom is held most loosely.", "At 300 K its phonons are strongly damped. Heat then also shifts their frequencies, which is left out, and can change the value by a third or more. The widths and the four-phonon share may be too high, and the conductivity too low, since the crystal has stiff bonds, with phonons up to 3776 cm⁻¹, and where such bonds swing, as in a molecular ion, this method can overstate four-phonon scattering. Hydrogen's zero-point motion is large, and its effect on the force constants is left out. In our test, r²SCAN gave LiH 1.5 times its measured conductivity, and NaH 3 times a pressed pellet's.", "A separate calculation of its harmonic spectrum, by frozen waves, found no imaginary mode at its own wavevectors."]}, "run_times": {"this_property": ["Drawing of randomly displaced supercells: 3 s on 4 vCPUs (AMD EPYC).", "r²SCAN single point, 40 runs: from 7 s (132 atoms, 2 k-points) to 37 s (220 atoms, 4 k-points) on 16 vCPUs, summing to 12 min.", "r²SCAN DFPT permittivity and Born charges with their ground state (44 atoms, 3×3×3 k-mesh, further k-points of its own for the field's response): 18 s on 16 vCPUs (AMD EPYC).", "phono3py and FourPhonon, phonon Boltzmann transport with three-phonon scattering and randomly sampled four-phonon processes, after a fit of force constants to given forces (44 atoms, 125 three-phonon q-points): 10 min on 16 vCPUs (AMD EPYC).", "Together these used 6.0 vCPU-hours."]}}